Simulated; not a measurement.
{"formula": "PbGa2ZrCl8", "space_group": "P2/m", "property": "electric field gradients and quadrupole couplings", "method": {"name": "r²SCAN+rVV10", "program": "dft", "known_error": "In our tests on 74 crystals, 83 quadrupole couplings of various elements lay typically 10% from the measured ones, and within 25% four times in five, though small ones can be far off."}, "notes": ["The gradients are for atoms at rest. Vzz is the tensor's principal value of largest size. A coupling is the size of eQVzz/h, for the isotope's tabulated quadrupole moment Q (Stone, IAEA, INDC(NDS)-0833, 2021). A site's number counts its element's sites in the structure's order.", "Spin–orbit coupling is left out, which can move the gradients at and beside Pb. In our tests it moved some heavy elements' by next to nothing, and Bi's in Bi₂Se₃ by over half.", "We haven't compared a gradient at Pb with measurement, so the known error doesn't cover it.", "The remaining notes are on the crystal's structure and ground state.", "The gap of a halide in r²SCAN+rVV10 is typically 25 to 35% too narrow, by our tests."], "caution": "Some of these results are doubtful; see the notes after them.", "values": {"sites": {"Pb": {"Vzz_1e21_V_per_m2": 15.2, "asymmetry": 0.83}, "Ga": {"Vzz_1e21_V_per_m2": 4.31, "asymmetry": 0.45, "isotope": "69Ga", "quadrupole_coupling_size_MHz": 17.8, "highest_NQR_line_MHz": 9.21}, "Zr": {"Vzz_1e21_V_per_m2": -8.31, "asymmetry": 0.13, "isotope": "91Zr", "quadrupole_coupling_size_MHz": 35.3, "highest_NQR_line_MHz": 10.6}, "Cl1": {"Vzz_1e21_V_per_m2": 5.81, "asymmetry": 0.87, "Vzz_axis": "towards a neighbouring Pb", "isotope": "35Cl", "quadrupole_coupling_size_MHz": 11.5, "highest_NQR_line_MHz": 6.42}, "Cl2": {"Vzz_1e21_V_per_m2": 4.6, "asymmetry": 0.51, "Vzz_axis": "towards a neighbouring Zr", "isotope": "35Cl", "quadrupole_coupling_size_MHz": 9.09, "highest_NQR_line_MHz": 4.74}, "Cl3": {"Vzz_1e21_V_per_m2": -7.8, "asymmetry": 0.3, "Vzz_axis": "at 87° to its shortest bond (to Zr)", "isotope": "35Cl", "quadrupole_coupling_size_MHz": 15.4, "highest_NQR_line_MHz": 7.82}}}, "structure": {"cell": {"a": 6.732, "b": 8.212, "c": 6.426, "beta": 93.48}, "sites": [["Pb", "1a", 0, 0, 0], ["Ga", "2l", 0.5, 0.247, 0.5], ["Zr", "1b", 0, 0.5, 0], ["Cl", "2m", 0.2528, 0, 0.3731], ["Cl", "2n", 0.1857, 0.5, 0.334], ["Cl", "4o", 0.227, 0.2824, 0.8764]], "relaxed_in": "r²SCAN+rVV10", "starting_structure": "a calculated one from the Alexandria database"}, "ground_state": {"method": "r²SCAN+rVV10", "program": "dft", "energy_above_hull_meV_per_atom": 100, "magnetic_order": "none"}, "notes_on_the_results": {"notes": ["By Löwdin's projections, Cl1's p orbital along the axis of Vzz holds 1.73 electrons, and the two across it 1.85 each on average; Cl2's p orbital along the axis of Vzz holds 1.72 electrons, and the two across it 1.83 each on average; Cl3's p orbital along the axis of Vzz holds 1.89 electrons, and the two across it 1.75 each on average. These counts move charge from anions to cations, so they compare only between sites with like neighbours, and to about 0.03 electron. In our tests an imbalance of under 0.2 electron followed the gradient poorly.", "Where the asymmetry is near 1, Vzz's sign and axis say little."]}, "run_times": {"this_property": ["r²SCAN+rVV10 single point with electric field gradients (12 atoms, 108 k-points): 16 s on 16 vCPUs (Intel Xeon).", "r²SCAN+rVV10 single point (12 atoms, 108 k-points): 18 s on 16 vCPUs (Intel Xeon).", "Together these used 9.1 vCPU-minutes."]}}